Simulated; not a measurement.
{"step": "CCHCHCHC* → CCHCCHC* + H*", "face": "TiSi(210)", "about": "Part of a network of reactions for the thermal atomic layer deposition of TiSi on itself. The slab was cut from the crystal at rev-vdW-DF2's lattice (a = 6.520, b = 3.632, c = 4.994 Å), and is 8.2 Å thick, with its lowest 56% of atoms held and Si outermost. In rev-vdW-DF2 it had the lowest surface energy of 38 endings of 9 low-index faces that aren't polar, each in its smallest cell, at chemical potentials midway between those of the film's equilibria with its two neighbouring solids. In rev-vdW-DF2's tests of this slab with Cl, CO and an adatom, a finer k-mesh than the energies' moved an energy of adsorption by up to 0.005 eV (0.3%), a wider cell (where the site was the same) by 0.006 eV (0.4%), and more held layers by 0.03 eV (1.6%), where the percentages are of those energies' mean size.", "method": "Plane-wave PAW DFT in our DFT code. rev-vdW-DF2 made the structures and vibrations, from starts that learned potentials proposed, and r²SCAN+rVV10, optB88-vdW and RPBE are single points on those structures. optB88-vdW is close kin to rev-vdW-DF2, so their agreement shows little, and RPBE has no dispersion, so it binds large fragments too weakly. A star marks what is adsorbed. Each fragment is alone in its cell on a clean face, where a film that grows is crowded and rough. Energies are electronic, with no zero-point energy unless they say so. The slab is Ti32Si32, with its lowest 36 atoms held, in a cell of 0.97 nm² by 25 Å, with a dipole correction. Its k-mesh is 2×2 shifted for structures and 3×3 shifted for energies, which are extrapolated from a Gaussian smearing of 0.2 eV. Each energy had a search for lower electronic states. rev-vdW-DF2's also tested for a magnet, and the other methods have spin only where it found one. Wavenumbers are with the slab held still, so by the reduced mass the stretch of a bond to one of its atoms is too low, by up to about half where that atom is much the lighter. Reactants and products are each at their lowest found, and apart, from runs that aren't among those timed here. Atoms count as bonded within 1.22 times the sum of their covalent radii plus 0.1 Å, and hollows of different stacking aren't told apart.", "search": "The learned potential PET-MAD began 18 scans and 40 guesses with the bonds half made, and refined the lowest, which it also tried at 24 other places. Another learned potential climbed from 32 copies of the lowest tops. DFT tried 3 of the lowest paths, and a lower one may exist. Moves between sites and conformers are taken to be faster than the step. One calculator jumped between all these structures, which is the likely cause of any warning on its trajectory's energy.", "known_errors": ["Against 15 barriers of small molecules on Ru, Rh, Ir and NiAl, derived from measurements (three are those of functionals that match molecular beams, one of them RPBE), the mean absolute error was 0.41 eV (46% of the mean size) in rev-vdW-DF2, 0.50 (55%) in r²SCAN+rVV10, 0.35 (39%) in optB88-vdW and 0.16 (18%) in RPBE. On average rev-vdW-DF2 put the 7 from the gas 0.56 eV (77%) too low, the 5 splittings on the surface 0.29 eV (31%) too low and the 3 recombinations 0.28 eV (22%) too high. In rev-vdW-DF2, 29 differences between them of over 0.2 eV (0.87 on average) were 58% off, and 86% had the right sign. So rev-vdW-DF2 missed our pass mark (0.2 eV and 25%, with differences under 50% off and 85% right in sign). RPBE met it. Trends between faces are barely tested. No measured case had a halogen, a precursor or a large ligand, or was on Mo or a silicide.", "A random 162 steps were searched again on PET-MAD alone, about three times as hard and from another seed. In rev-vdW-DF2 its top was over 0.1 eV lower (about 14% of a typical barrier) in 24, and that much higher in 11. Only 10 of the lower ones were converged saddles that lead to the products, and those were at most 0.5 eV lower.", "As a test of the program alone, VASP made r²SCAN+rVV10 single points on the same structures for 1099 steps of smaller fragments without spin. Its barriers differed from our DFT code's by a mean 0.004 eV (0.6% of their mean size), and by at most 0.03."], "outcome": "The top is a saddle that was converged on DFT's forces, with a negative curvature along its mode. DFT relaxations from its two sides gave the structures before and after it. Those could stop at 0.05 eV/Å, so either may be a shelf and no true minimum.", "top_above_the_reactants_eV": {"rev-vdW-DF2": 1.14, "r²SCAN+rVV10": 1.21, "optB88-vdW": 1.24, "RPBE": 1.25, "range": "0.11 eV, 9% of their mean size (0.10 eV without RPBE)"}, "reaction_energy_eV": {"rev-vdW-DF2": 0.33, "r²SCAN+rVV10": 0.37, "optB88-vdW": 0.41, "RPBE": 0.52, "range": "0.19 eV, 47% of their mean size (0.08 eV without RPBE)", "signs": "agree"}, "rates": {"about": "By transition-state theory, at kT/h over the highest in free energy of the top and the two sides, with no tunnelling, diffusion or count of equivalent paths. Where two fragments meet, a constant is per site, and is to be multiplied by both coverages. The adsorbate's atoms vibrate harmonically on a rigid slab, with imaginary modes and those under 50 cm⁻¹ raised to that, which understates the entropy of what is loosely bound.", "°C": [200, 300, 400], "forward": {"rev-vdW-DF2_zero_point_change_to_the_top_eV": -0.22, "rev-vdW-DF2_prefactor_over_the_top_at_300_°C_per_s": "5.5e+12", "log10_rate_constant_per_s": {"rev-vdW-DF2": [2.8, 4.6, 5.9], "r²SCAN+rVV10": [2.1, 4.1, 5.4], "optB88-vdW": [1.7, 3.7, 5.1], "RPBE": [1.7, 3.7, 5.1], "range": [1.1, 0.9, 0.8], "range_without_RPBE": [1.1, 0.9, 0.8]}}, "backward": {"rev-vdW-DF2_zero_point_change_to_the_top_eV": -0.05, "rev-vdW-DF2_prefactor_over_the_top_at_300_°C_per_s": "7.4e+12", "log10_rate_constant_per_s": {"rev-vdW-DF2": [4.7, 6.2, 7.2], "r²SCAN+rVV10": [4.5, 6.0, 7.1], "optB88-vdW": [4.4, 5.9, 7.0], "RPBE": [5.6, 6.9, 7.8], "range": [1.2, 1.0, 0.8], "range_without_RPBE": [0.3, 0.3, 0.2]}}}, "in_rev-vdW-DF2": {"apart": {"CCHCHCHC*": "C to 1 Si and 2 Ti; C to 1 Ti (×3); C to 2 Si and 2 Ti", "CCHCCHC*": "C to 1 Si and 2 Ti (×2); C to 1 Ti (×2); C to 2 Ti", "H*": "H to 1 Si and 2 Ti"}, "along_the_path": {"before": {"eV_against_the_top_on_the_structures_mesh": -0.67, "parting_C4–H5_Å": 1.1, "bonded": "C to 1 Si and 2 Ti (×2); C to 1 Ti (×3)"}, "top": {"eV_against_the_top_on_the_structures_mesh": 0.0, "parting_C4–H5_Å": 1.56, "bonded": "C to 1 Si and 2 Ti (×2); C to 1 Ti (×2); C to 2 Ti; H to 1 Ti"}, "after": {"eV_against_the_top_on_the_structures_mesh": -0.67, "parting_C4–H5_Å": 3.25, "bonded": "C to 1 Si and 2 Ti (×3); C to 1 Ti (×2); H to 1 Si and 2 Ti"}}, "at_the_top": {"bonds_to_the_slab_Å": {"C1–Si(s)": [1.99], "C1–Ti(s)": [2.01, 2.16], "C2–Ti(s)": [2.35], "C4–Ti(s)": [2.17, 2.39], "H5–Ti(s)": [1.84], "C6–Ti(s)": [2.29], "C8–Si(s)": [1.91], "C8–Ti(s)": [2.09, 2.28]}, "own_bonds_Å": {"C1–C2": 1.43, "C2–H3": 1.1, "C2–C4": 1.42, "C4–C6": 1.47, "C6–H7": 1.1, "C6–C8": 1.42}, "bader_charge_e": -3.15, "bader_charges_e": {"C1": -1.21, "C2": -0.07, "H3": 0.05, "C4": -0.48, "H5": -0.17, "C6": -0.12, "H7": 0.05, "C8": -1.19}, "work_function_eV": {"clean": 4.59, "with_it": 4.42}, "d_band_centre_of_the_bonded_atoms_when_clean_eV": 1.05, "largest_move_of_a_slab_atom_Å": 0.33, "wavenumbers_cm-1": "1025i 216 269 309 348 384 419 429 446 483 565 668 736 799 823 952 1156 1160 1210 1288 1330 1377 2975 2993", "structure_Å": "C1 0.00 0.00 0.81; C2 0.75 -0.94 1.58; H3 1.36 -0.60 2.42; C4 0.90 -2.30 1.18; H5 -0.48 -2.98 0.87; C6 1.60 -3.48 1.71; H7 1.21 -3.94 2.63; C8 2.54 -4.12 0.88; Ti(s) 1.25 -0.88 -0.72; Ti(s) -1.58 0.47 -0.35; Si(s) 0.58 1.78 0.15; Ti(s) 0.62 -3.84 -0.33; Ti(s) 3.48 -5.19 -0.66; Si(s) 3.03 -2.59 -0.16"}}, "run_times": ["a search for a fragment's poses with the learned potential PET-MAD (72 atoms): 848 s on 16 vCPUs (Intel Xeon).", "a search for a step's saddles with the learned potential PET-MAD (72 atoms): 724 s on 16 vCPUs (AMD EPYC).", "rev-vdW-DF2 search for a saddle and its ends in our DFT code, with the learned potential PET-MAD choosing the steps (72 atoms): 819 s on 16 vCPUs (AMD EPYC).", "rev-vdW-DF2 relaxation of a slab in our DFT code (64 atoms): 52 s on 16 vCPUs (Intel Xeon).", "rev-vdW-DF2 single point on a slab in our DFT code, with a search for lower electronic states, 3 runs (64 to 72 atoms): 60 to 227 s each on 16 vCPUs (AMD EPYC, Intel Xeon).", "r²SCAN+rVV10 single point on a slab in our DFT code, with a search for lower electronic states, 2 runs (64 to 72 atoms): 346 to 541 s each on 16 vCPUs (Intel Xeon).", "optB88-vdW single point on a slab in our DFT code, with a search for lower electronic states, 2 runs (64 to 72 atoms): 68 to 72 s each on 16 vCPUs (Intel Xeon).", "RPBE single point on a slab in our DFT code, with a search for lower electronic states, 2 runs (64 to 72 atoms): 27 to 32 s each on 16 vCPUs (AMD EPYC, Intel Xeon).", "searches for saddles and their ends with a learned potential, and not DFT (72 atoms): 17 s on one shared H100.", "rev-vdW-DF2 force constants of an adsorbate by finite differences in our DFT code, 2 runs (72 atoms): 192 to 468 s each on 16 vCPUs (AMD EPYC, Intel Xeon)."]}